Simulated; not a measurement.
{"formula": "Gd2B3C2", "space_group": "Cmmm", "property": "altermagnetism and spin splitting", "method": {"name": "r²SCAN", "program": "dft", "known_error": "Its classing of a given order agreed with a second analysis for all 137 antiferromagnets in our tests, so it is as sure as the calculated order and structure."}, "notes": ["The remaining notes are on the crystal's structure and ground state.", "r²SCAN can choose the wrong magnetic order in a metal."], "values": {"is_altermagnet": false, "largest_spin_moment_within_a_sphere_μB": 6.99}, "structure": {"cell": {"a": 3.431, "b": 13.664, "c": 3.719}, "sites": [["Gd", "4i", 0, 0.1342, 0], ["B", "2c", 0.5, 0, 0.5], ["B", "4j", 0, 0.2828, 0.5], ["C", "4j", 0, 0.395, 0.5]], "relaxed_in": "r²SCAN", "starting_structure": "a calculated one from the Materials Project"}, "ground_state": {"method": "r²SCAN", "program": "dft", "energy_above_hull_meV_per_atom": 0, "magnetic_order": "antiferromagnetic"}, "notes_on_the_results": {"notes": ["In the calculated order, spins are parallel out to 3.43 Å, and opposed in all of the Gd–Gd pairs at 3.60 Å and in none at 3.67 Å. The real crystal's pattern can be another.", "It isn't an altermagnet, since a translation takes one spin's atoms to the other's, which makes the two spins' bands the same at every k-point. None of the orders that were searched is one."]}}